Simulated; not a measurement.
{"formula": "U2SeS", "space_group": "R-3m", "property": "optical response and colour of a metal", "method": {"name": "r²SCAN", "program": "dft", "known_error": "In our tests on 21 metals, its reflectance near 633 nm missed the measured one by 4 percentage points in the median, but by 19 to 28 in copper, TiN and AuAl₂, and in an earlier test by 38 in VN."}, "notes": ["The spectrum is that of independent particles, without local fields or spin–orbit coupling. The free electrons' damping isn't calculated, but taken as 0.1 eV. The transitions between bands are smeared by 0.1 eV, and their lifetimes, which would smooth peaks and dips, are left out.", "A reflectance is a flat surface's at normal incidence, and the colour is that of its mirror reflection in daylight. They and ε are means over polarisations. The film is free-standing and has that mean ε, and the sunlight is AM1.5G. The sphere is far smaller than the wavelength, and a value for a range is a mean over photon energy.", "These are the figures of the magnetic order that is given, and can change much with that order. The plasma energy and colour can be far off if the moments are false. Correlation, which makes the electrons of a narrow f band heavier, is left out, so the real plasma energies are probably lower. Its magnetic order, with its orbitals, has less symmetry than the structure, and so adds to any difference between polarisations. Domains, or warmth, would average that part out. r²SCAN misplaces the f levels of uranium, so the transitions from or to them are unreliable.", "The lowest plasmon is taken as the first energy at which ε₁ rises through zero with an ε₂ under 2, or under 5 if that zero is sharp. The strongest peak of energy loss can lie far higher. Over 8 eV ε₁ often grazes zero, so the plasmon can be many eV wide, and another zero could have counted. Its energy hasn't been tested against measurement.", "The remaining notes are on the crystal's structure and ground state.", "A partly filled 5f shell has several states in r²SCAN, and a calculation can end in one that is up to 0.1 eV per atom above the lowest, with another gap and another ranking of the magnetic orders. In our tests, r²SCAN's volumes for metals with moments on uranium ran from 4% too small to 7% too large.", "DFT can miss strong correlation in the 5f bands of uranium, so the real states at the Fermi level may be quite different.", "r²SCAN can give a metal moments that are too large, or that the real one lacks, and can choose the wrong order."], "caution": "The crystal's structure or ground state is in some doubt; see the notes after the results.", "values": {"unscreened_plasma_energy_of_free_electrons_eV": 1.48, "polarisation_of_plasmon_and_onset": "across c", "lowest_plasmon_eV": 13.2, "interband_onset_eV": null, "reflectance_percent": {"450 nm": 37, "550 nm": 49, "633 nm": 52, "650 nm": 53}, "permittivity_at_633_nm": {"ε1": -3.3, "ε2": 13}, "interband_ε2": {"0.5 eV": 55, "0.75 eV": 51, "1 eV": 38, "1.25 eV": 29, "1.5 eV": 24, "2 eV": 13, "3 eV": 6.1, "5 eV": 5.0}, "plasmonic_quality_−ε1/ε2_at_633_nm": 0.25, "colour_CIELAB": {"L*": 75, "a*": 0, "b*": 12, "C*": 12}, "sunlight_absorbed_by_an_opaque_piece_percent": 47, "daylight_through_a_10_nm_film_percent": 40, "width_of_hyperbolic_range_eV": null, "absorption_of_a_small_sphere_in_water_um2_per_um3": {"400 to 700 nm": 28, "700 to 1350 nm": 5.8}, "mean_interband_ε2_from_800_to_2500_nm": 39}, "structure": {"cell": {"a": 3.962, "c": 20.914}, "sites": [["U", "6c", 0, 0, 0.2439], ["Se", "3a", 0, 0, 0], ["S", "3b", 0, 0, 0.5]], "relaxed_in": "r²SCAN", "starting_structure": "a calculated one from the Alexandria database"}, "ground_state": {"method": "r²SCAN", "program": "dft", "energy_above_hull_meV_per_atom": 4, "magnetic_order": "antiferromagnetic"}, "notes_on_the_results": {"notes": ["The free electrons' plasma energy is 1.48 eV (1.6 across c and 1.2 along c). The plasmon is given for light polarised across c, where the crystal conducts best. That polarisation's ε₁ first rises through zero at 0.13 eV, but with an ε₂ of 94 that is too damped to count as a plasmon. The lowest zero that is sharp, or has little loss, is the plasmon at 13.20 eV.", "Up to 8 eV, the mean ε₂ of the transitions between bands has a local peak of 56 at 0.6 eV. For light polarised across c, the ε₂ of the transitions between bands is already over 1 at 0.3 eV, the lowest energy that is looked at, so no onset is given. A clear window, in which it stays under 1 just above the plasmon, is looked for only where the plasmon lies under 5 eV.", "At 633 nm, depending on the polarisation, it reflects 55% across c and 48% along c, a contrast of 6 points by the unrounded values.", "Between 0.5 and 5 eV, a small sphere of it in water absorbs with its most prominent peak at 3.12 eV, where its cross-section for each volume is 42 μm² per μm³ and ε is −0.36 + 4.4i for the polarisation that absorbs most. The sphere's plasmon needs ε₁ near −3.5 and a small ε₂.", "From 2.22 eV to 3.18 eV, ε₁ is negative for one polarisation and positive for another, and that is the widest of several such stretches. But to count as hyperbolic it has to be larger in size than ε₂ in both, and no such range is 0.05 eV wide. Within that stretch it comes nearest at 2.75 eV, where ε is −1.7 + 5.7i across c and 2.7 + 6.7i along c.", "The order of its spins splits polarisations that the structure makes alike, so its contrast between polarisations and any hyperbolic range may owe something to that order, and aren't given as values.", "The remaining notes are on the crystal's structure and ground state.", "Learned potentials relaxed some other structures of this formula and put them higher, and DFT didn't calculate them, so one may still be lower.", "The ground state's moments on uranium are the spins alone, without the orbital moments that spin–orbit coupling brings. The real moments on uranium, and their order, may be quite different, and in many such metals they vanish.", "A distortion to a lower symmetry strains the crystal by up to 0.5%, which is averaged out in the structure that is given."]}, "run_times": {"this_property": ["r²SCAN single point with independent-particle optics (4 atoms, 2,312 k-points, 52 empty bands, k·p interpolation between the k-points, spin-polarised): 72 min on 16 vCPUs (Intel Xeon)."]}}